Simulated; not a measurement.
{"formula": "C26H10F2N4S2", "space_group": "P-1", "property": "orbital make-up of the electronic states", "method": {"name": "r²SCAN+rVV10, with Löwdin's projections of the states", "program": "our DFT code", "known_error": "In our tests on 61 crystals, our DFT code and VASP agreed within 0.05 eV on a centre and 1 point on a share nine times in ten, but another choice of orbitals often changes a share by 10 to 60% of itself, and typically moves a centre by 0.1 eV, or by 0.3 for an early metal's d and 0.7 for a metal's p."}, "notes": ["Our DFT code projects the states on free atoms' orbitals, made orthogonal by Löwdin's method, and our own script averages over energy, so counts and shares are approximate.", "A shell's centre is the mean energy of the middle 80% of its filled states, over all its element's atoms, and its marks are the means around their 10% and 90% points. Its count includes its share of the bonds, so a formally empty shell has one too.", "Energies are from the valence-band top, and states are counted down to −12 eV. A shell may have gaps between its marks, so its centre is a mean and needn't be a level. Weight in a distant band can pull a mark far out, and the centre too.", "The shares of the highest filled and the lowest empty state are means over any states that are degenerate with them. Those within 0.3 eV can differ, since a flatter band nearby can outweigh that state.", "The rest of the states lies in shells that aren't named, such as most elements' outer s, or in no orbital, as between the atoms."], "caution": "Some of these results are doubtful; see the notes after them.", "values": {"filled_shells": {"C 2p": {"electrons_per_atom": 2.6, "centre_eV": -5.36, "lower_mark_eV": -9.9, "upper_mark_eV": -1.6}, "H 1s": {"electrons_per_atom": 0.7, "centre_eV": -6.09, "lower_mark_eV": -9.9, "upper_mark_eV": -3.4}, "N 2p": {"electrons_per_atom": 3.5, "centre_eV": -3.89, "lower_mark_eV": -4.9, "upper_mark_eV": -2.5}, "S 3p": {"electrons_per_atom": 3.8, "centre_eV": -3.69, "lower_mark_eV": -7.5, "upper_mark_eV": -0.5}, "F 2p": {"electrons_per_atom": 5.2, "centre_eV": -6.85, "lower_mark_eV": -10.0, "upper_mark_eV": -3.9}}, "shares_within_0.3_eV_of_the_valence_band_top_percent": {"C 2p": 62, "S 3p": 35, "N 2p": 2, "the rest": 1}, "shares_within_0.3_eV_of_the_conduction_band_bottom_percent": {"C 2p": 71, "N 2p": 26, "F 2p": 2, "the rest": 1}, "shares_of_the_highest_filled_state_percent": {"C 2p": 70, "S 3p": 28, "N 2p": 1, "the rest": 1}, "shares_of_the_lowest_empty_state_percent": {"C 2p": 68, "N 2p": 28, "F 2p": 2, "the rest": 1}}, "structure": {"cell": {"a": 6.921, "b": 7.755, "c": 9.042, "alpha": 80.58, "beta": 89.48, "gamma": 86.77}, "sites": [["C", "2i", 0.0047, 0.4483, 0.3568], ["C", "2i", 0.0482, 0.6631, 0.5204], ["C", "2i", 0.0567, 0.6202, 0.3718], ["C", "2i", 0.1137, 0.7386, 0.2483], ["C", "2i", 0.13, 0.6905, 0.1039], ["C", "2i", 0.1612, 0.913, 0.2524], ["C", "2i", 0.3065, 0.0301, 0.7415], ["C", "2i", 0.3174, 0.1003, 0.8744], ["C", "2i", 0.3531, 0.1273, 0.6054], ["C", "2i", 0.3741, 0.269, 0.8745], ["C", "2i", 0.416, 0.2967, 0.6021], ["C", "2i", 0.4241, 0.3669, 0.7379], ["C", "2i", 0.4749, 0.4214, 0.4799], ["H", "2i", 0.0051, 0.4065, 0.248], ["H", "2i", 0.2584, 0.8989, 0.7473], ["H", "2i", 0.2797, 0.0221, 0.9798], ["H", "2i", 0.3409, 0.0758, 0.5015], ["H", "2i", 0.3779, 0.3223, 0.9779], ["N", "2i", 0.1488, 0.6558, 0.9845], ["N", "2i", 0.2016, 0.0573, 0.2448], ["S", "2i", 0.5003, 0.4192, 0.2894], ["F", "2i", 0.0985, 0.8226, 0.5358]], "relaxed_in": "r²SCAN+rVV10", "starting_structure": "a measured one from the Crystallography Open Database"}, "ground_state": {"method": "r²SCAN+rVV10", "program": "our DFT code", "energy_above_hull_meV_per_atom": 371, "magnetic_order": "none"}, "notes_on_the_results": {"notes": ["What a shell has below the lowest energy that is counted, as in the 2s bands of N, O and F, is left out, so its count can be short. That limit may run through a band here, so the marks and centres of F 2p may depend on it.", "The remaining notes are on the crystal's structure and ground state.", "Its volume ends 7% smaller than in the measured structure from which it began. The calculation leaves out thermal and zero-point expansion.", "In our tests on crystals of molecules, so narrow a gap in r²SCAN+rVV10 was typically 25 to 40% narrower than HSE06's, which may itself be too narrow."]}, "run_times": {"this_property": ["Our DFT code, r²SCAN+rVV10 single point with density of states (44 atoms, 80 k-points, 448-point k-mesh for the density of states): 2.0 min on 16 vCPUs (AMD EPYC)."]}}